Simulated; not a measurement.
{"formula": "Hf3Zn3C", "space_group": "Fd-3m", "property": "optical response and colour of a metal", "method": {"name": "r²SCAN", "program": "dft", "known_error": "In our tests on 21 metals, its reflectance near 633 nm missed the measured one by 4 percentage points in the median, but by 19 to 28 in copper, TiN and AuAl₂, and in an earlier test by 38 in VN."}, "notes": ["The spectrum is that of independent particles, without local fields or spin–orbit coupling. The free electrons' damping isn't calculated, but taken as 0.1 eV. The transitions between bands are smeared by 0.1 eV, and their lifetimes, which would smooth peaks and dips, are left out.", "A reflectance is a flat surface's at normal incidence, and the colour is that of its mirror reflection in daylight. They and ε are means over polarisations. The film is free-standing and has that mean ε, and the sunlight is AM1.5G. The sphere is far smaller than the wavelength, and a value for a range is a mean over photon energy.", "The lowest plasmon is taken as the first energy at which ε₁ rises through zero with an ε₂ under 2, or under 5 if that zero is sharp. The strongest peak of energy loss can lie far higher. Over 8 eV ε₁ often grazes zero, so the plasmon can be many eV wide, and another zero could have counted. Its energy hasn't been tested against measurement."], "values": {"unscreened_plasma_energy_of_free_electrons_eV": 1.93, "lowest_plasmon_eV": 16.06, "interband_onset_eV": null, "reflectance_percent": {"450 nm": 48, "550 nm": 51, "633 nm": 54, "650 nm": 55}, "permittivity_at_633_nm": {"ε1": -0.35, "ε2": 20}, "interband_ε2": {"0.5 eV": 53, "0.75 eV": 42, "1 eV": 44, "1.25 eV": 30, "1.5 eV": 25, "2 eV": 19, "3 eV": 10, "5 eV": 11}, "plasmonic_quality_−ε1/ε2_at_633_nm": 0.02, "colour_CIELAB": {"L*": 76, "a*": 2, "b*": 4, "C*": 4}, "sunlight_absorbed_by_an_opaque_piece_percent": 46, "daylight_through_a_10_nm_film_percent": 26, "absorption_of_a_small_sphere_in_water_um2_per_um3": {"400 to 700 nm": 17, "700 to 1350 nm": 4.9}, "mean_interband_ε2_from_800_to_2500_nm": 38}, "structure": {"origin_choice": 2, "cell": {"a": 12.036}, "sites": [["Hf", "48f", 0.4354, 0.125, 0.125], ["Zn", "16c", 0, 0, 0], ["Zn", "32e", 0.206, 0.206, 0.206], ["C", "16d", 0.5, 0.5, 0.5]], "relaxed_in": "r²SCAN", "starting_structure": "a calculated one from the Materials Project"}, "ground_state": {"method": "r²SCAN", "program": "dft", "energy_above_hull_meV_per_atom": 0, "magnetic_order": "none"}, "notes_on_the_results": {"notes": ["The mean ε₁ first rises through zero at 0.32 eV, but with an ε₂ of 69 that is too damped to count as a plasmon. The lowest zero that is sharp, or has little loss, is the plasmon at 16.06 eV.", "Up to 8 eV, the mean ε₂ of the transitions between bands has a local peak of 12 at 3.6 eV. It is already over 1 at 0.3 eV, the lowest energy that is looked at, so no onset is given. A clear window, in which it stays under 1 just above the plasmon, is looked for only where the plasmon lies under 5 eV.", "Between 0.5 and 5 eV, a small sphere of it in water absorbs with its most prominent peak at 3.06 eV, where its cross-section for each volume is 32 μm² per μm³ and ε is 0.06 + 8.8i. By 5 eV that cross-section has risen further, to 40. The sphere's plasmon needs ε₁ near −3.5 and a small ε₂."]}, "run_times": {"this_property": ["r²SCAN single point with independent-particle optics (28 atoms, 5×5×5 k-mesh, 428 bands, k·p interpolation between the k-points): 2.6 min on 4 vCPUs (Intel Xeon 6975P-C)."]}}